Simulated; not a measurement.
{"formula": "KCr(CO3)(PO4)", "space_group": "P2_1", "property": "Bader charges", "method": {"name": "r²SCAN+U (U = 1 eV on Cr), with Bader's analysis of the density", "program": "our DFT code", "known_error": "In our tests on over 100 crystals, our DFT code's and VASP's mean charges of an element differed by 0.01 e in the median, and by about 0.3 e at most, in perchlorates, where our DFT code's match a calculation with all the electrons."}, "notes": ["Sites are numbered by element in the order of the structure's list, and are given only where an element's atoms differ by 0.05 e or more.", "A Bader charge is not an oxidation state: in a salt it's usually smaller, and in an alloy it also counts how the atoms share the space.", "Our own script averages the atoms' charges, and gives any maximum of the density on a bond between two like atoms of a non-metal or metalloid to those atoms.", "The remaining notes are on the crystal's structure and ground state.", "r²SCAN+U can choose the wrong magnetic order, or give one to a crystal that really has none."], "caution": "The crystal's structure or ground state is in some doubt; see the notes after the results.", "structure": {"cell": {"a": 5.014, "b": 6.15, "c": 9.405, "beta": 81.18}, "sites": [["K", "2a", 0.0958, 0, 0.3419], ["Cr", "2a", 0.2681, 0.9292, 0.842], ["C", "2a", 0.4573, 0.9257, 0.5962], ["P", "2a", 0.3061, 0.4267, 0.9352], ["O", "2a", 0.1966, 0.9258, 0.6415], ["O", "2a", 0.0955, 0.4238, 0.0704], ["O", "2a", 0.2667, 0.622, 0.8384], ["O", "2a", 0.2682, 0.2314, 0.837], ["O", "2a", 0.5665, 0.9298, 0.4706], ["O", "2a", 0.4093, 0.9282, 0.0257], ["O", "2a", 0.5906, 0.9208, 0.7085]], "relaxed_in": "r²SCAN+U (U = 1 eV on Cr)", "starting_structure": "a calculated one from the Materials Project"}, "values": {"mean_charges_e": {"K": 0.91, "Cr": 2.16, "C": 2.33, "P": 3.9, "O": -1.33}, "charges_of_unlike_sites_e": {"O1": -1.19, "O2": -1.43, "O3": -1.43, "O4": -1.4, "O5": -1.28, "O6": -1.47, "O7": -1.11}, "mean_basin_volumes_Å3": {"K": 21.3, "Cr": 6.9, "C": 3.2, "P": 2.7, "O": 15.4}}, "ground_state": {"method": "r²SCAN+U", "program": "our DFT code", "energy_above_hull_meV_per_atom": 51, "magnetic_order": "ferromagnetic", "kind_of_order_is_decided_in_this_method": false}, "notes_on_the_results": {"notes": ["The remaining notes are on the crystal's structure and ground state.", "The crystal's relaxation moved far from the starting structure.", "The magnetic order is undecided, since the lowest states are too close to rank with confidence.", "In our tests on oxides of tetravalent or pentavalent Cr, so narrow a gap in r²SCAN with a U was typically a quarter of HSE06's. So it may be several times too narrow, though the only one that we could set against measurement was too wide."]}, "run_times": {"this_property": ["Our DFT code, r²SCAN+U single point with Bader charges (22 atoms, 192 k-points, spin-polarised): 2.6 min on 16 vCPUs (Intel Xeon)."]}}